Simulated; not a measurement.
{"subject": "A step of wet etching: the Ta–O bond of TaO(OH)₂–OTaO(OH)₂, attacked in water by F⁻, with 3 further water molecules", "context": "The cluster is a free molecule that stands for one site of Ta₂O₅, with no lattice to hold it. A metal starts with at most four neighbours here, fewer than it has in many solids, and so may react far more easily than its film. Its levels include its uptake of water, which is taken to be fast, so they aren't like for like with a nonmetal's. It can take up only the case's own few waters, which it shares with any second metal, so it may still have too few. The etchant is met in ammonium fluoride and buffered HF. Clusters and etchants are crossed systematically, so this needn't be a workable etch, and one step's rate isn't a film's etch rate.", "cluster_smiles": "[O]=[Ta]([OH])([OH])[O:2][Ta:1](=[O])([OH])[OH]", "etchant_smiles": "[F-:3]", "numbered_atoms": "1 is the centre, 2 leaves it, and 3 or an atom like it attacks. Protons on N, O, S and halogens are free to move, so the names are of the starting forms.", "total_charge": -1, "method": {"search": "A learned potential (OrbMol-v2), with a correction for the solvent that we fitted to DFT, searched at random for the complexes, intermediates and saddles, with protons passing directly or by way of the other molecules. It kept only paths on which the named etchant breaks the named bond, though a water may bind the centre too, and which leave the cluster's other bonds whole. So an attack by another of the molecules, on another bond or on a capping group may be faster. It also left out structures with a further bridge to a metal, which can be much lower. Most of that search ran on a quicker network that we taught to copy the potential, which then refined the lowest. A second search tried more of the waters on each metal, and other ways of sharing them and their protons, at the minima and saddles of the likelier paths, and a third did so again at those that then seemed to decide the barrier. DFT converged those that seemed clearly lower, and ωB97M-V chose among them. B3LYP-D4 binds each of a metal's ligands about 10 kJ/mol more weakly than ωB97M-V. That, and its liking for H₃O⁺, were then allowed for in choosing those forms, the paths and the side wells. All structures are closed shells, so no path by way of radicals, or of the solid's own electrons and holes, was searched.", "structures_and_vibrations": "B3LYP-D4 in PySCF, in a C-PCM continuum of water with SMD's radii (but at least 2 Å for metals), then converged the lowest candidates, followed each saddle downhill to both its ends by relaxations in short steps, and gave the vibrations, by differences of its forces. Its basis is def2-SVP on H to F, and def2-TZVP on heavier atoms without the main groups' f functions, with diffuse functions on N, chalcogens and halogens. Every structure, vibration and energy here is from DFT or beyond. ", "energies": "Final energies are single points by PySCF, in the def2-TZVPD basis with density fitting, in SMD's continuum of water at 25 °C, with SMD18's radii for Br and I and at least 2 Å for each metal. Elements past Kr have def2's scalar-relativistic core potentials, and there is no other relativity, no spin–orbit coupling and no counterpoise correction. The second continuum is C-PCM, with 1.2 times the van der Waals radii (1.32 Å for H, and at least 2.4 Å for metals) and no surface tensions. The values in a vacuum are on the same structures. There most ions with two or more negative charges don't bind their last electrons, which only the basis holds in. CCSD(T) is a composite estimate of its basis limit in a vacuum, with ωB97M-V's solvation energy added: Hartree–Fock in quadruple zeta, MP2's correlation extrapolated from triple and quadruple zeta (both by PySCF), and Psi4's DLPNO-CCSD(T) less its local MP2 in triple zeta, with its normal cut-offs, but for a tight one on pairs and looser ones on triples. The bases are jun-cc-pV(n+d)Z for H, B to F and Al to Cl, cc-pwCVnZ for the d block, and aug-cc-pwCVnZ less its highest diffuse shell for the heavier p block, with core potentials from Cu on. The d block's outer cores and the heavier p block's d shells are correlated, and other cores are frozen. On 14 small reactions of ours, the local approximation was 0.014 eV (0.6% of their mean size) from canonical CCSD(T) on average, and at most 0.04 eV (3%), and bound every complex a little too weakly.", "charges_and_bond_orders": "Charges, Wiberg's bond orders (both in intrinsic atomic orbitals) and frontier levels are ωB97M-V's in SMD. Atoms are numbered by their lines in that point's own structure, and angles are in degrees.", "free_energies": "A free energy adds to each method's energy the zero-point and thermal terms of a rigid rotor and harmonic oscillator, with Grimme's free-rotor entropy for soft modes, at 1 mol/L. Each state is the lowest arrangement that was found for it, with no symmetry number or entropy of conformers, so values are for one bond. Changes of conformer and of hydrogen bonds, the moves of protons away from an intermediate's centre or within the reactants' and products' complexes, and a metal's uptake of water are all taken to be fast.", "barriers_and_rates": "The barrier is the largest rise in free energy along the path, from the separate reactants, their complex, or any intermediate that is reached before that rise's top. B3LYP-D4, with estimated thermal terms, judges which minima off the path are so reached. But where such a minimum seemed deep enough to raise the barrier, and its way in lay within about 30 kJ/mol of that top, ωB97M-V at 25 °C settles it for all methods. Every method's barrier is along the path that is lowest by ωB97M-V, which needn't be its own lowest. Rates are Eyring's, with no tunnelling or recrossing. The continuum is that of pure water at 25 °C at every temperature, which is a rough stand-in for a hot or concentrated bath, and its own entropy is counted in the energy. Bringing molecules together costs a gas's entropy here, so a barrier from the separate reactants probably grows too fast with temperature, by roughly 15 kJ/mol in 100 K, and these rates give no reliable activation energy."}, "known_errors": "These calculations missed their check against measurements, in every method. On 31 measured rates of molecules in water, ωB97M-V's barriers are 13 kJ/mol (17%) off on average, which is over a hundredfold in rate. It orders 49 of 53 clearly different pairs of molecules' rates rightly, but its differences are about as far off as the measured ones are large. Against 19 etch rates of Si, Ge and their compounds, each taken as one site's barrier, it's 27 kJ/mol (30%) off, and orders only 16 of 21 clear pairs rightly, so it doesn't predict selectivities. Its 22 activation energies are 30 kJ/mol (51%) too low on average. No molecule tested an oxidation, fluoride's attack on Si, or any bond of Si or Ge but Si–O, and nothing tested HfO₂, ZrO₂, a low-k film or any III–V compound but AlN. For metals, ωB97M-V's barriers are 15 kJ/mol (29%) too low on average for eight exchanges on dissolved Al and Ga. Against nine etch rates of metals' oxides they are 44 (54%) too low, and order only 8 of 14 clear pairs rightly. In our own tests, three new searches in place of the one, with an earlier and less thorough way of following them up, moved 102 barriers by 4 kJ/mol (6%) on average, 13 of them by over 10, and by at most 26. Converging and vibrating the structures again in a triple-zeta basis on every atom moved 21 smaller cases' barriers by 1.2 kJ/mol (1.4%) on average, and by at most 4. The forces leave out the grid's response. Adding it, on a finer grid, moved 34 structures' free energies by 0.3 kJ/mol on average (0.4% of a typical barrier), and by at most 3.", "separate_reactants": {"about": "The zero of every level is the cluster alone at 1 mol/L, and the etchant together with its waters at 1 mol/L, each in the continuum. Its metal has taken up no more water there, so the other levels include any that it then binds.", "cluster": {"centre": "Ta6", "centre's_charge": 2.02, "centre's_neighbours": [{"atoms": "Ta6–O5", "group": "O(Ta), which leaves", "length_ang": 1.925, "bond_order": 0.86, "charge": -0.82, "hydrogen_bonds_accepted": 0}, {"atoms": "Ta6–O7", "group": "O", "length_ang": 1.758, "bond_order": 1.72, "charge": -0.82, "hydrogen_bonds_accepted": 0, "angle_from_the_leaving_atom": 108}, {"atoms": "Ta6–O8", "group": "OH", "length_ang": 1.923, "bond_order": 0.92, "charge": -0.82, "hydrogen_bonds_accepted": 0, "angle_from_the_leaving_atom": 110}, {"atoms": "Ta6–O9", "group": "OH", "length_ang": 1.923, "bond_order": 0.91, "charge": -0.82, "hydrogen_bonds_accepted": 0, "angle_from_the_leaving_atom": 110}], "highest_filled_eV": -11.182, "lowest_empty_eV": 0.544}, "etchant_with_its_waters": {"molecules": "F⁻ + 3 H₂O", "highest_filled_eV": -11.043, "imaginary_modes_counted_as_real_per_cm": ["44i"]}}, "mechanism": "binding first: the metal takes a new group, beside its waters or in place of one, and the bond breaks afterwards", "lowest_path_found": [{"point": "the reactants' complex", "molecules": "Ta₂H₁₀O₁₀ + F⁻", "free_energy_at_25_C_kJ_per_mol": {"ωB97M-V": -63.7, "PBE0-D3(BJ)": -47.2, "r²SCAN-D4": -68.5, "LC-ωPBE-D3(BJ)": -62.1, "ωB97M-V in C-PCM": -113.6}, "energy_without_thermal_terms_by_ωB97M-V_kJ_per_mol": -141.3, "centre": "Ta6", "centre's_charge": 1.97, "centre's_neighbours": [{"atoms": "Ta6–O5", "group": "O(Ta), which leaves", "length_ang": 1.97, "bond_order": 0.77, "charge": -0.84, "hydrogen_bonds_accepted": 0}, {"atoms": "Ta6–O7", "group": "OH", "length_ang": 2.003, "bond_order": 0.74, "charge": -0.89, "hydrogen_bonds_accepted": 0, "angle_from_the_leaving_atom": 86}, {"atoms": "Ta6–O8", "group": "OH", "length_ang": 1.975, "bond_order": 0.81, "charge": -0.85, "hydrogen_bonds_accepted": 0, "angle_from_the_leaving_atom": 166}, {"atoms": "Ta6–O9", "group": "OH₂", "length_ang": 2.313, "bond_order": 0.28, "charge": -0.74, "hydrogen_bonds_accepted": 0, "angle_from_the_leaving_atom": 83}, {"atoms": "Ta6–O12", "group": "OH", "length_ang": 1.969, "bond_order": 0.81, "charge": -0.84, "hydrogen_bonds_accepted": 0, "angle_from_the_leaving_atom": 93}, {"atoms": "Ta6–O13", "group": "OH", "length_ang": 1.903, "bond_order": 1.01, "charge": -0.81, "hydrogen_bonds_accepted": 0, "angle_from_the_leaving_atom": 95}]}, {"point": "saddle 1", "what": "Between the two ends of its descents, Ta6–F10 forms.", "unstable_mode_per_cm": "65i", "that_mode_mostly_changes": ["Ta6–F10"], "free_energy_at_25_C_kJ_per_mol": {"ωB97M-V": -54.4, "PBE0-D3(BJ)": -36.5, "r²SCAN-D4": -59.9, "LC-ωPBE-D3(BJ)": -52.7, "ωB97M-V in C-PCM": -108.6}, "energy_without_thermal_terms_by_ωB97M-V_kJ_per_mol": -133.6, "centre": "Ta6", "centre's_charge": 1.92, "centre's_neighbours": [{"atoms": "Ta6–O5", "group": "O(Ta), which leaves", "length_ang": 2.005, "bond_order": 0.68, "charge": -0.82, "hydrogen_bonds_accepted": 0}, {"atoms": "Ta6–O7", "group": "OH", "length_ang": 2.013, "bond_order": 0.69, "charge": -0.92, "hydrogen_bonds_accepted": 0, "angle_from_the_leaving_atom": 150}, {"atoms": "Ta6–O8", "group": "OH", "length_ang": 2.056, "bond_order": 0.59, "charge": -0.86, "hydrogen_bonds_accepted": 1, "angle_from_the_leaving_atom": 82}, {"atoms": "Ta6–O9", "group": "OH", "length_ang": 1.966, "bond_order": 0.83, "charge": -0.88, "hydrogen_bonds_accepted": 0, "angle_from_the_leaving_atom": 92}, {"atoms": "Ta6–F10", "group": "F", "length_ang": 3.133, "bond_order": 0.04, "charge": -0.7, "hydrogen_bonds_accepted": 2, "angle_from_the_leaving_atom": 76}, {"atoms": "Ta6–O13", "group": "O", "length_ang": 1.776, "bond_order": 1.64, "charge": -0.85, "hydrogen_bonds_accepted": 0, "angle_from_the_leaving_atom": 104}]}, {"point": "intermediate 1", "what": "an intermediate with the bond whole, and a new group other than water on the metal", "molecules": "Ta₂H₁₀O₁₀F⁻", "free_energy_at_25_C_kJ_per_mol": {"ωB97M-V": -117.1, "PBE0-D3(BJ)": -88.0, "r²SCAN-D4": -114.4, "LC-ωPBE-D3(BJ)": -111.6, "ωB97M-V in C-PCM": -175.1}, "energy_without_thermal_terms_by_ωB97M-V_kJ_per_mol": -205.1, "centre": "Ta6", "centre's_charge": 2.0, "centre's_neighbours": [{"atoms": "Ta6–O5", "group": "O(Ta), which leaves", "length_ang": 1.906, "bond_order": 0.97, "charge": -0.83, "hydrogen_bonds_accepted": 0}, {"atoms": "Ta6–O7", "group": "OH", "length_ang": 1.987, "bond_order": 0.79, "charge": -0.87, "hydrogen_bonds_accepted": 0, "angle_from_the_leaving_atom": 99}, {"atoms": "Ta6–O8", "group": "OH", "length_ang": 2.042, "bond_order": 0.63, "charge": -0.86, "hydrogen_bonds_accepted": 1, "angle_from_the_leaving_atom": 94}, {"atoms": "Ta6–O9", "group": "OH", "length_ang": 2.041, "bond_order": 0.64, "charge": -0.84, "hydrogen_bonds_accepted": 1, "angle_from_the_leaving_atom": 85}, {"atoms": "Ta6–F10", "group": "F", "length_ang": 2.005, "bond_order": 0.55, "charge": -0.62, "hydrogen_bonds_accepted": 0, "angle_from_the_leaving_atom": 169}, {"atoms": "Ta6–O13", "group": "OH", "length_ang": 1.972, "bond_order": 0.82, "charge": -0.85, "hydrogen_bonds_accepted": 0, "angle_from_the_leaving_atom": 93}]}, {"point": "saddle 2", "what": "Between the two ends of its descents, Ta6–O5 breaks.", "unstable_mode_per_cm": "42i", "that_mode_mostly_changes": ["O5–Ta6"], "free_energy_at_25_C_kJ_per_mol": {"ωB97M-V": -55.3, "PBE0-D3(BJ)": -31.5, "r²SCAN-D4": -54.7, "LC-ωPBE-D3(BJ)": -47.2, "ωB97M-V in C-PCM": -99.9}, "energy_without_thermal_terms_by_ωB97M-V_kJ_per_mol": -145.6, "centre": "Ta6", "centre's_charge": 1.97, "centre's_neighbours": [{"atoms": "Ta6–O5", "group": "O(Ta), which leaves", "length_ang": 3.128, "bond_order": 0.05, "charge": -0.8, "hydrogen_bonds_accepted": 1}, {"atoms": "Ta6–O7", "group": "OH", "length_ang": 2.027, "bond_order": 0.64, "charge": -0.85, "hydrogen_bonds_accepted": 1, "angle_from_the_leaving_atom": 86}, {"atoms": "Ta6–O8", "group": "OH", "length_ang": 1.96, "bond_order": 0.84, "charge": -0.86, "hydrogen_bonds_accepted": 0, "angle_from_the_leaving_atom": 61}, {"atoms": "Ta6–O9", "group": "O", "length_ang": 1.771, "bond_order": 1.67, "charge": -0.83, "hydrogen_bonds_accepted": 0, "angle_from_the_leaving_atom": 166}, {"atoms": "Ta6–F10", "group": "F", "length_ang": 1.981, "bond_order": 0.59, "charge": -0.6, "hydrogen_bonds_accepted": 0, "angle_from_the_leaving_atom": 75}, {"atoms": "Ta6–O13", "group": "OH", "length_ang": 2.025, "bond_order": 0.65, "charge": -0.88, "hydrogen_bonds_accepted": 1, "angle_from_the_leaving_atom": 82}]}, {"point": "the products' complex", "molecules": "TaH₆O₅F + TaH₄O₅⁻", "free_energy_at_25_C_kJ_per_mol": {"ωB97M-V": -70.6, "PBE0-D3(BJ)": -49.9, "r²SCAN-D4": -72.2, "LC-ωPBE-D3(BJ)": -66.6, "ωB97M-V in C-PCM": -122.9}, "energy_without_thermal_terms_by_ωB97M-V_kJ_per_mol": -150.5, "centre": "Ta6", "centre's_charge": 2.01, "centre's_neighbours": [{"atoms": "Ta6–O5", "group": "OH(Ta), which leaves", "length_ang": 4.116, "bond_order": 0, "charge": -0.87, "hydrogen_bonds_accepted": 1}, {"atoms": "Ta6–O7", "group": "OH₂", "length_ang": 2.261, "bond_order": 0.32, "charge": -0.73, "hydrogen_bonds_accepted": 0}, {"atoms": "Ta6–O8", "group": "OH", "length_ang": 1.933, "bond_order": 0.92, "charge": -0.84, "hydrogen_bonds_accepted": 0}, {"atoms": "Ta6–O9", "group": "OH", "length_ang": 1.94, "bond_order": 0.89, "charge": -0.82, "hydrogen_bonds_accepted": 0}, {"atoms": "Ta6–F10", "group": "F", "length_ang": 1.993, "bond_order": 0.57, "charge": -0.61, "hydrogen_bonds_accepted": 0}, {"atoms": "Ta6–O12", "group": "OH", "length_ang": 1.916, "bond_order": 0.95, "charge": -0.83, "hydrogen_bonds_accepted": 0}, {"atoms": "Ta6–O13", "group": "OH", "length_ang": 1.983, "bond_order": 0.78, "charge": -0.87, "hydrogen_bonds_accepted": 0}]}], "barrier": {"at_25_C_kJ_per_mol": {"ωB97M-V": 61.8, "PBE0-D3(BJ)": 56.5, "r²SCAN-D4": 59.6, "LC-ωPBE-D3(BJ)": 64.3, "ωB97M-V in C-PCM": 75.2}, "range_over_the_methods_kJ_per_mol": 18.7, "that_range_as_percent_of_ωB97M-V's_barrier": 30, "by_ωB97M-V_it_runs": "from intermediate 1 to saddle 2", "its_parts_by_ωB97M-V_kJ_per_mol": {"energy_in_a_vacuum": 105.8, "the_continuum": -46.3, "zero_point_energy": 1.6, "thermal_enthalpy": -1.9, "minus_T_times_entropy": 2.7}, "the_same_rise_by_the_structures'_B3LYP-D4_kJ_per_mol": 60.1}, "rates": [{"celsius": 25, "barrier_by_ωB97M-V_kJ_per_mol": 61.8, "log10_of_the_rate_per_second_with_1_mol_per_L_of_etchant": {"ωB97M-V": 2.0, "PBE0-D3(BJ)": 2.9, "r²SCAN-D4": 2.3, "LC-ωPBE-D3(BJ)": 1.5, "ωB97M-V in C-PCM": -0.4}}, {"celsius": 80, "barrier_by_ωB97M-V_kJ_per_mol": 62.4, "log10_of_the_rate_per_second_with_1_mol_per_L_of_etchant": {"ωB97M-V": 3.6, "PBE0-D3(BJ)": 4.4, "r²SCAN-D4": 4.0, "LC-ωPBE-D3(BJ)": 3.3, "ωB97M-V in C-PCM": 1.7}}], "another_path": {"mechanism": "binding first: the metal takes a new group, beside its waters or in place of one, and the bond breaks afterwards", "points": ["the reactants' complex", "saddle 1", "intermediate 1", {"point": "saddle 3", "what": "Between the two ends of its descents, H19 moves from O11 to O5.", "unstable_mode_per_cm": "1331i", "that_mode_mostly_changes": ["O5–H19", "O11–H19"], "free_energy_at_25_C_kJ_per_mol": {"ωB97M-V": -43.5, "PBE0-D3(BJ)": -22.3, "r²SCAN-D4": -51.6, "LC-ωPBE-D3(BJ)": -41.0, "ωB97M-V in C-PCM": -99.8}, "energy_without_thermal_terms_by_ωB97M-V_kJ_per_mol": -122.3, "centre": "Ta6", "centre's_charge": 1.92, "centre's_neighbours": [{"atoms": "Ta6–O5", "group": "OH(Ta), which leaves", "length_ang": 2.007, "bond_order": 0.67, "charge": -0.88, "hydrogen_bonds_accepted": 0}, {"atoms": "Ta6–O7", "group": "OH₂", "length_ang": 2.443, "bond_order": 0.19, "charge": -0.76, "hydrogen_bonds_accepted": 0, "angle_from_the_leaving_atom": 80}, {"atoms": "Ta6–O8", "group": "OH", "length_ang": 2.041, "bond_order": 0.62, "charge": -0.86, "hydrogen_bonds_accepted": 1, "angle_from_the_leaving_atom": 84}, {"atoms": "Ta6–O9", "group": "OH", "length_ang": 1.987, "bond_order": 0.78, "charge": -0.88, "hydrogen_bonds_accepted": 0, "angle_from_the_leaving_atom": 159}, {"atoms": "Ta6–F10", "group": "F", "length_ang": 1.985, "bond_order": 0.59, "charge": -0.61, "hydrogen_bonds_accepted": 0, "angle_from_the_leaving_atom": 88}, {"atoms": "Ta6–O13", "group": "O", "length_ang": 1.782, "bond_order": 1.63, "charge": -0.86, "hydrogen_bonds_accepted": 0, "angle_from_the_leaving_atom": 102}], "other_changing_bonds": [{"atoms": "O5–H19", "length_ang": 1.216, "bond_order": 0.4}, {"atoms": "O11–H19", "length_ang": 1.222, "bond_order": 0.4}]}, {"point": "intermediate 2", "what": "an intermediate with the bond whole, and a new group other than water on the metal", "molecules": "Ta₂H₁₀O₁₀F⁻", "free_energy_at_25_C_kJ_per_mol": {"ωB97M-V": -108.2, "PBE0-D3(BJ)": -75.5, "r²SCAN-D4": -105.2, "LC-ωPBE-D3(BJ)": -103.6, "ωB97M-V in C-PCM": -171.3}, "energy_without_thermal_terms_by_ωB97M-V_kJ_per_mol": -190.2, "centre": "Ta6", "centre's_charge": 2.02, "centre's_neighbours": [{"atoms": "Ta6–O5", "group": "OH(Ta), which leaves", "length_ang": 2.157, "bond_order": 0.43, "charge": -0.83, "hydrogen_bonds_accepted": 0}, {"atoms": "Ta6–O7", "group": "OH", "length_ang": 1.953, "bond_order": 0.86, "charge": -0.83, "hydrogen_bonds_accepted": 0, "angle_from_the_leaving_atom": 179}, {"atoms": "Ta6–O8", "group": "OH", "length_ang": 1.92, "bond_order": 0.96, "charge": -0.82, "hydrogen_bonds_accepted": 0, "angle_from_the_leaving_atom": 85}, {"atoms": "Ta6–F10", "group": "F", "length_ang": 1.999, "bond_order": 0.57, "charge": -0.62, "hydrogen_bonds_accepted": 0, "angle_from_the_leaving_atom": 84}, {"atoms": "Ta6–O12", "group": "OH", "length_ang": 2.003, "bond_order": 0.72, "charge": -0.84, "hydrogen_bonds_accepted": 1, "angle_from_the_leaving_atom": 86}, {"atoms": "Ta6–O13", "group": "OH", "length_ang": 1.96, "bond_order": 0.85, "charge": -0.83, "hydrogen_bonds_accepted": 0, "angle_from_the_leaving_atom": 89}]}, {"point": "saddle 4", "what": "Between the two ends of its descents, Ta6–O5 breaks.", "unstable_mode_per_cm": "73i", "that_mode_mostly_changes": ["O5–Ta6"], "free_energy_at_25_C_kJ_per_mol": {"ωB97M-V": -61.3, "PBE0-D3(BJ)": -36.6, "r²SCAN-D4": -62.7, "LC-ωPBE-D3(BJ)": -56.0, "ωB97M-V in C-PCM": -113.5}, "energy_without_thermal_terms_by_ωB97M-V_kJ_per_mol": -151.2, "centre": "Ta6", "centre's_charge": 1.94, "centre's_neighbours": [{"atoms": "Ta6–O5", "group": "OH(Ta), which leaves", "length_ang": 2.928, "bond_order": 0.06, "charge": -0.83, "hydrogen_bonds_accepted": 0}, {"atoms": "Ta6–O7", "group": "OH", "length_ang": 1.941, "bond_order": 0.89, "charge": -0.86, "hydrogen_bonds_accepted": 0, "angle_from_the_leaving_atom": 79}, {"atoms": "Ta6–O8", "group": "OH", "length_ang": 2.014, "bond_order": 0.68, "charge": -0.9, "hydrogen_bonds_accepted": 1, "angle_from_the_leaving_atom": 66}, {"atoms": "Ta6–O9", "group": "OH", "length_ang": 2.046, "bond_order": 0.61, "charge": -0.85, "hydrogen_bonds_accepted": 1, "angle_from_the_leaving_atom": 80}, {"atoms": "Ta6–F10", "group": "F", "length_ang": 1.989, "bond_order": 0.57, "charge": -0.61, "hydrogen_bonds_accepted": 0, "angle_from_the_leaving_atom": 78}, {"atoms": "Ta6–O13", "group": "O", "length_ang": 1.774, "bond_order": 1.65, "charge": -0.84, "hydrogen_bonds_accepted": 0, "angle_from_the_leaving_atom": 173}]}, "the products' complex"], "barrier_at_25_C_kJ_per_mol": {"ωB97M-V": 73.6, "PBE0-D3(BJ)": 65.7, "r²SCAN-D4": 62.7, "LC-ωPBE-D3(BJ)": 70.6, "ωB97M-V in C-PCM": 75.2}}, "net_reaction": {"about": "That bond's reaction with the neutral reagent, between separate molecules in the continuum with no explicit water, each at 1 mol/L but for water, which is pure. Against eight measured equilibria, ωB97M-V's net reactions are 28 kJ/mol (109%) too favourable for the four in which HF replaces a borate's OH, and 6 (47%) off on average for the rest. Against the NBS tables (Wagman et al., J. Phys. Chem. Ref. Data 11, Suppl. 2, 1982), ωB97M-V in SMD hydrates a lone HF 14 kJ/mol (43%) too weakly, and a water 4 kJ/mol (16%) too strongly, which by itself makes the side with HF too high.", "smiles": "F + [O]=[Ta]([OH])([OH])[O][Ta](=[O])([OH])[OH] >> [O]=[Ta]([OH])([OH])[F] + [O]=[Ta]([OH])([OH])[OH]", "free_energy_at_25_C_kJ_per_mol": {"ωB97M-V": -27.2, "PBE0-D3(BJ)": -24.6, "r²SCAN-D4": -29.8, "LC-ωPBE-D3(BJ)": -27.6, "CCSD(T)": -17.4, "ωB97M-V in C-PCM": -20.1}, "energy_without_thermal_terms_by_ωB97M-V_kJ_per_mol": -15.5}, "other_saddles_or_held_points": {"about": "These are the structures' own B3LYP-D4 energies, with no thermal terms, above the reactants' complex. None is on the paths above.", "list": [{"between": ["the products' complex", "an intermediate with the bond whole, and a new group other than water on the metal"], "is_a_saddle": true, "energy_kJ_per_mol": 13.9, "changing_bonds_ang": ["O–Ta 3.04"]}, {"between": ["intermediate 2", "an intermediate with the bond whole, and a new group other than water on the metal"], "is_a_saddle": true, "energy_kJ_per_mol": 24.0, "changing_bonds_ang": ["O–H 1.30", "O–H 1.07", "O–H 1.14", "O–H 1.42"]}, {"between": ["the reactants' complex", "intermediate 2"], "is_a_saddle": true, "energy_kJ_per_mol": 45.3, "changing_bonds_ang": ["Ta–F 3.24", "F–H 1.05", "O–H 1.33"]}]}, "starts_in_the_search": 10393, "series": ["MO(OH)₂–OMO(OH)₂, in which what changes is the element M", "TaO(OH)₂–OTaO(OH)₂ with each etchant"], "structures_ang": {"the separate cluster": ["O -0.142 1.440 -2.378", "Ta -0.532 1.682 -0.681", "O -2.404 2.093 -0.513", "O 0.510 3.146 0.005", "O -0.118 0.062 0.274", "Ta 0.558 -1.716 0.570", "O 1.246 -2.305 -0.937", "O -0.866 -2.887 1.118", "O 1.922 -1.690 1.924", "H -3.028 2.115 -1.255", "H 1.171 3.635 -0.509", "H -1.169 -3.655 0.610", "H 2.852 -1.922 1.772"], "the reactants' complex": ["O -2.344 -1.181 2.289", "Ta -1.785 -0.573 0.720", "O -3.426 -0.461 -0.368", "O -1.172 -2.207 -0.271", "O 0.076 -0.084 0.891", "Ta 1.592 0.372 -0.283", "O 2.752 -0.495 1.100", "O 3.250 0.383 -1.355", "O 1.313 -1.812 -0.992", "F -0.414 3.202 1.353", "O -2.064 1.541 0.908", "O 0.448 0.614 -1.868", "O 1.626 2.208 0.218", "H -3.434 -0.044 -1.242", "H 2.299 -0.893 1.857", "H -2.932 1.943 0.759", "H 1.901 -2.429 -0.529", "H 0.843 2.645 0.686", "H -1.323 2.302 1.120", "H 0.374 -2.106 -0.781", "H 4.086 -0.022 -1.084", "H 0.147 -0.092 -2.456", "H -1.812 -2.811 -0.674"], "saddle 1": ["O -2.900 0.147 -1.554", "Ta -0.982 0.395 -1.462", "O -0.627 -0.775 -2.972", "O -1.008 2.079 -2.464", "O -0.652 -0.789 -0.020", "Ta 0.121 -1.400 1.725", "O 1.436 -1.148 3.229", "O -0.342 0.531 2.262", "O 1.347 -2.642 0.821", "F 2.619 -0.438 0.097", "O 1.135 0.751 -1.313", "O -1.148 1.802 0.237", "O -1.132 -2.470 2.386", "H 0.273 -1.035 -3.221", "H 1.966 -1.928 3.447", "H 0.146 0.936 2.992", "H 2.051 -2.089 0.411", "H 1.844 0.206 -0.674", "H 1.599 1.329 -1.936", "H -0.800 1.402 1.121", "H -0.824 2.712 0.154", "H -3.372 -0.548 -1.071", "H -0.751 2.972 -2.195"], "intermediate 1": ["O 3.177 -0.032 -1.281", "Ta 1.940 -0.642 -0.165", "O 1.699 1.230 1.033", "O 3.149 -1.110 1.343", "O 0.290 0.127 -0.969", "Ta -1.466 0.855 -0.827", "O -2.437 -0.466 -1.949", "O -1.972 -0.338 0.751", "O -0.650 2.118 0.552", "F -3.145 1.890 -0.464", "O 1.664 -2.457 -0.868", "O 0.340 -1.380 1.452", "O -1.241 1.992 -2.421", "H 0.776 1.658 0.955", "H -1.961 2.490 -2.836", "H -2.726 -0.942 0.706", "H -1.203 2.600 1.182", "H 1.930 1.181 1.973", "H 2.199 -2.755 -1.617", "H 0.293 -2.337 1.594", "H -2.827 -1.275 -1.589", "H -0.593 -1.074 1.240", "H 2.764 -1.333 2.203"], "saddle 2": ["O -1.147 1.067 -2.572", "Ta -0.931 0.885 -0.601", "O -0.090 3.113 -0.958", "O 1.132 0.330 -1.281", "O -1.431 -0.802 -0.326", "Ta 0.631 -2.533 1.268", "O 2.067 -1.432 0.355", "O 0.015 -3.152 -0.488", "O 1.601 -3.836 1.973", "F -1.124 -2.974 2.074", "O -2.630 1.756 -0.116", "O 0.077 1.282 1.037", "O 0.557 -0.955 2.533", "H 0.070 3.646 -0.162", "H 1.165 -0.046 -2.174", "H -0.563 3.692 -1.576", "H -0.079 -1.027 3.261", "H 2.757 -1.046 0.915", "H -2.679 2.723 -0.161", "H -0.613 -2.493 -0.851", "H 0.255 0.507 1.628", "H 1.559 -0.353 -0.658", "H -0.599 1.647 -3.118"], "the products' complex": ["O -0.759 -2.151 0.758", "Ta -1.744 -1.593 -0.623", "O -3.685 -1.914 -0.304", "O -2.031 0.310 -0.014", "O -0.582 -0.697 -2.024", "Ta 1.977 1.058 0.681", "O -0.144 1.442 1.361", "O 1.577 -0.801 1.030", "O 3.842 0.691 0.289", "F 2.217 1.318 2.642", "O -1.744 -3.206 -1.756", "O 1.197 1.034 -1.069", "O 2.118 3.032 0.561", "H -4.154 -1.269 0.245", "H -2.501 0.943 -0.578", "H 0.739 -1.325 0.978", "H 0.531 0.393 -1.450", "H -0.315 1.233 2.293", "H -2.152 -3.232 -2.634", "H -0.183 -1.294 -2.674", "H 4.486 1.398 0.137", "H 2.200 3.622 1.324", "H -0.888 1.009 0.825"], "saddle 3": ["O 1.112 -0.036 2.961", "Ta -0.080 -0.731 1.583", "O -1.382 0.640 1.587", "O -0.785 -2.030 2.885", "O 0.861 0.369 0.039", "Ta 0.476 1.532 -1.551", "O -1.122 -0.271 -1.959", "O -1.057 2.247 -0.408", "O -0.423 2.197 -3.193", "F 1.592 0.291 -2.626", "O 1.742 -1.647 0.745", "O -0.939 -1.880 0.203", "O 1.671 2.837 -1.347", "H -1.352 1.338 0.847", "H -1.084 -0.947 -1.231", "H -1.863 2.529 -0.862", "H -1.181 1.727 -3.568", "H 2.519 -1.590 1.322", "H 1.600 -0.592 0.145", "H -0.664 -2.791 0.025", "H -0.995 -0.761 -2.785", "H 1.864 -0.481 3.378", "H -0.509 -1.950 3.810"], "intermediate 2": ["O 0.174 -1.502 1.555", "Ta 0.038 0.397 1.888", "O 1.880 0.678 1.086", "O 0.828 0.381 3.689", "O -0.740 0.349 -0.143", "Ta -0.160 -0.608 -1.986", "O 0.348 -1.503 -3.647", "O 1.635 -0.306 -1.377", "O -0.226 2.361 1.639", "F -2.131 -0.829 -2.236", "O -1.756 0.360 2.687", "O -0.324 -2.331 -0.976", "O -0.403 1.110 -2.896", "H 2.270 1.564 1.087", "H 0.010 -1.940 0.683", "H 1.840 0.078 -0.477", "H 0.577 -2.444 -3.666", "H 0.210 2.844 0.924", "H -2.275 1.136 2.941", "H -1.160 -2.820 -0.985", "H -1.237 1.448 -3.250", "H -1.190 1.188 -0.325", "H 1.792 0.389 3.783"], "saddle 4": ["O -1.654 -0.704 -0.615", "Ta 0.172 -0.044 -1.744", "O -1.100 1.223 -2.510", "O 0.990 -1.554 -0.680", "O 0.638 1.040 -0.181", "Ta 0.054 0.427 2.622", "O 0.512 -1.337 1.953", "O 1.912 1.131 2.292", "O -1.800 0.164 1.797", "F -0.437 2.350 2.507", "O 1.714 0.597 -2.741", "O -0.213 -1.392 -3.116", "O -0.094 0.100 4.359", "H -2.054 1.311 -2.384", "H 0.853 -2.464 -0.979", "H 2.640 0.515 2.466", "H -2.510 -0.550 -1.043", "H -2.386 0.935 1.826", "H 2.271 1.299 -2.372", "H 1.432 1.089 0.385", "H 0.099 -2.306 -3.171", "H 0.701 -1.468 0.984", "H -1.741 -0.363 0.346"]}, "run_times": ["search by a learned potential (OrbMol-v2) plus a model of solvation, 6 runs (10 to 23 atoms): 97 to 2,047 s each on 16 vCPUs (AMD EPYC, Intel Xeon).", "convergence of saddles, with the descents to their ends, by B3LYP-D4 in C-PCM water, in PySCF, 12 runs (23 atoms): 481 to 1,187 s each on 8 vCPUs (AMD EPYC, Intel Xeon).", "relaxation of the lowest candidates by B3LYP-D4 in C-PCM water, in PySCF, 9 runs (13 to 23 atoms): 97 to 673 s each on 8 vCPUs (AMD EPYC, Intel Xeon).", "vibrations by B3LYP-D4 in C-PCM water, in PySCF, 10 runs (13 to 23 atoms): 232 to 1,894 s each on 16 vCPUs (AMD EPYC, Intel Xeon).", "def2-TZVPD single points in PySCF, in four functionals in SMD water, and in ωB97M-V also in C-PCM and a vacuum, 16 runs (23 atoms): 573 to 891 s each on 8 vCPUs (AMD EPYC, Intel Xeon).", "relaxation of the lowest candidates by B3LYP-D4 in C-PCM water, in PySCF, 4 runs (2 to 10 atoms): 12 to 149 s each on 4 vCPUs (AMD EPYC, Intel Xeon).", "vibrations by B3LYP-D4 in C-PCM water, in PySCF, 4 runs (2 to 10 atoms): 7 to 147 s each on 4 vCPUs (AMD EPYC, Intel Xeon).", "search by a learned potential (OrbMol-v2) plus a model of solvation, 3 runs (2 to 8 atoms): 11 to 170 s each on 4 vCPUs (AMD EPYC).", "def2-TZVPD single points in PySCF, in four functionals in SMD water, and in ωB97M-V also in C-PCM and a vacuum, 5 runs (2 to 13 atoms): 11 to 359 s each on 4 vCPUs (AMD EPYC, Intel Xeon)."]}